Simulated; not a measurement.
{"formula": "Zr2AuZn6", "space_group": "P-3m1", "property": "Bader charges", "method": {"name": "r²SCAN, with Bader's analysis of the density", "program": "our DFT code", "known_error": "In our tests on over 100 crystals, our DFT code's and VASP's mean charges of an element differed by 0.01 e in the median, and by about 0.3 e at most, in perchlorates, where our DFT code's match a calculation with all the electrons."}, "notes": ["A Bader charge is not an oxidation state: in a salt it's usually smaller, and in an alloy it also counts how the atoms share the space.", "Our own script averages the atoms' charges, and gives any maximum of the density on a bond between two like atoms of a non-metal or metalloid to those atoms.", "Electrons between the atoms, as in an electride, count as an atom's unless the density has a maximum there.", "The values leave out spin–orbit coupling."], "structure": {"cell": {"a": 5.49, "c": 5.625}, "sites": [["Zr", "2d", "1/3", "2/3", 0.1346], ["Au", "1a", 0, 0, 0], ["Zn", "6i", 0.1806, 0.8194, 0.6653]], "relaxed_in": "r²SCAN", "starting_structure": "a calculated one from the Alexandria database"}, "values": {"mean_charges_e": {"Zr": 1.4, "Au": -1.19, "Zn": -0.27}, "mean_basin_volumes_Å3": {"Zr": 16.4, "Au": 22.1, "Zn": 15.3}}, "ground_state": {"method": "r²SCAN", "program": "our DFT code", "energy_above_hull_meV_per_atom": 60, "magnetic_order": "none"}, "run_times": {"this_property": ["Our DFT code, r²SCAN single point with Bader charges (9 atoms, 9×9×9 k-mesh): 33 s on 4 vCPUs (AMD EPYC)."]}}